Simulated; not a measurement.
{"formula": "SnNb2O6", "space_group": "R3m", "property": "second-order optical susceptibility", "method": {"name": "r²SCAN perturbation theory to third order, for the electrons at low frequency with the ions held", "program": "The DFT code, with our own scripts for the figures over directions", "known_error": "In our tests on 17 crystals with gaps over 1.5 eV in r²SCAN, a main entry was typically 15% from the one measured with infrared light and at worst 3 times it, in NaNO₂, and small entries were far rougher."}, "notes": ["The response has local fields but no excitons, and keeps r²SCAN's own gap, which is about 2.5 eV on its k-mesh, though a mesh can miss the band edges.", "d is half of χ⁽²⁾, in Voigt's notation with x along a and z along c. Symmetry, and Kleinman's at low frequency, gives the entries that aren't listed, and all change sign in the inverted crystal.", "A powder's d is Kurtz and Perry's root mean square over orientations, which ignores phase matching. The largest d is a size, without its sign.", "Miller's ratio is the powder's d over the cube of the mean linear susceptibility.", "Where a cation has a lone pair, as Pb, Bi and Sn can, r²SCAN can greatly overstate the polar distortion, as it did in PbTiO₃ and Sn₂P₂S₆.", "The values leave out spin–orbit coupling.", "The remaining notes are on the crystal's structure and ground state.", "The gap in r²SCAN is typically 20 to 30% too narrow, by our tests."], "caution": "The crystal's structure or ground state is in some doubt; see the notes after the results.", "values": {"powder_d_pm_per_V": 13.4, "largest_d_with_pump_and_harmonic_polarised_alike_pm_per_V": 23.1, "light_polarised_for_that_d": "along c", "d_pm_per_V": {"d33": 23.1, "d31": 6.56, "d22": -2.67}, "refractive_indices_for_light_polarised": {"across c": 2.348, "along c": 2.331}, "miller_ratio_pm_per_V": 0.148}, "structure": {"cell": {"a": 10.583, "c": 11.589}, "sites": [["Sn", "3a", 0, 0, 0], ["Sn", "3a", 0, 0, 0.2716], ["Sn", "3a", 0, 0, 0.6116], ["Nb", "18c", 0.0169, 0.3383, 0.1366], ["O", "9b", 0.0892, 0.9108, 0.1287], ["O", "9b", 0.1554, 0.8446, 0.789], ["O", "9b", 0.1799, 0.8201, 0.5136], ["O", "9b", 0.2339, 0.7661, 0.1764], ["O", "18c", 0.0499, 0.381, 0.9837]], "relaxed_in": "r²SCAN", "starting_structure": "a guess, made by putting other elements into another crystal's structure, and relaxing or resizing it with learned potentials"}, "ground_state": {"method": "r²SCAN", "program": "dft", "energy_above_hull_meV_per_atom": 30, "magnetic_order": "none"}, "notes_on_the_results": {"notes": ["The remaining notes are on the crystal's structure and ground state.", "The crystal lies 30 meV per atom above another structure of this formula, a measured one (COD 9004194) in space group C2/c."]}, "run_times": {"this_property": ["r²SCAN DFPT Raman tensors and χ⁽²⁾ with their ground state (27 atoms, 4×4×4 k-mesh, further k-points of its own for the field's response): 2.0 min on 16 vCPUs (AMD EPYC)."]}}